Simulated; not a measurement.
{"property": "formation energy and charge levels of a defect in a 2D semiconductor or insulator", "host": "monolayer GaS (GaSe type)", "formula": "GaS", "defect": "an adatom of Hf", "symbol": "Hf_ad", "series": ["Adatoms on monolayer GaS, with what is put in changing", "Monolayers with Hf as an adatom, with the host changing"], "method": "Plane-wave PAW DFT in our DFT code, on a free-standing monolayer that repeats only in its plane, with no symmetry and no vibrations. r²SCAN+rVV10 made 102 rough relaxations in a cell of 48 sites at one k-point, from different sites, remade bonds, random moves and net spins, and from the lowest neutral shapes among 120 relaxations in a learned potential. The search had no starts from the learned potential PET-MAD. In 3,051 other cases its starts gave a neutral form over 0.1 eV (4% of a typical gap) below the other first starts' in 1.0%, and such a form of another defect in 2.4%. That test covered only neutral states. r²SCAN+rVV10 relaxed the lowest few at each charge in the main cell of 144 sites at Γ, and HSE06, which has no dispersion here, relaxed the lowest few of those, and each charge's shape at the next. r²SCAN+rVV10 also tried HSE06's lowest. rev-vdW-DF2 relaxed only r²SCAN+rVV10's lowest, or failing that HSE06's. Each of these three functionals has its own lattice, which is held. Forces were brought under 0.025 eV/Å. The charges from −2 to +2 were tried. The screened hybrid is a single point on HSE06's structure. It is r²SCAN with a share of exact exchange that follows the sheet's calculated screening, from 15% at short range to 100% at long range. Spin–orbit coupling is only in the values that name it, which are single points with any moment along the normal. Each listed charge's lowest state in the main cell was tested by our DFT code's search for lower electronic states. A charged cell is corrected to a lone defect by our own form of the dielectric-slab correction (after Komsa and others, Phys. Rev. X 4, 031044), with r²SCAN+rVV10's static polarisabilities and the far atoms' potentials. The large cell has 256 sites.", "lab_check_and_known_error": "This kind missed its lab check for levels, sites and ionisation energies, and passed it for the type of doping. The levels were measured by tunnelling in Mo and W dichalcogenides on substrates, while these sheets are free, and are themselves uncertain by 0.1 to 0.35 eV. With spin–orbit shifts added, HSE06's one-electron levels missed 21 measured depths by 0.30 eV on average (14% of the gap, against a mark of 10%), mostly by being shallower, and ordered 87% of clearly different pairs rightly. Its charge transition levels missed 12 by 0.29 eV (15%), the screened hybrid's by 0.27 (14%), and both ordered only 55% rightly. HSE06 had the measured type of doping in 24 of 26 cases, and the site, shape or spin in 10 of 14, some of them measured on thicker crystals, and two hosts' ionisation energies missed by 3% on average. Before doubtful measurements were set aside those were 25 of 29, 10 of 15 and, for three hosts, 6%. No formation energy was checked against a measurement. In r²SCAN+rVV10, and mostly in Mo and W dichalcogenides, a cell about twice as large moved formation energies and levels by 0.02 eV on average (under 1% of the mean energy or gap), though a shallow carrier's can move by 0.2. In that functional VASP repeated 49 formation energies to 0.02 eV on average (0.7% of their mean size), and 99 levels to under 0.01 eV (0.3% of the gap). In 59 cases from across this kind, a search with three times the starts found an HSE06 state that was over 0.1 eV lower (4% of a typical gap) at 10 of 195 charges, by up to 0.85 eV, though at none in a Mo or W dichalcogenide.", "definitions": "A defect counts as named while its guests stay near their sites and no other atom leaves its own by most of a bond. Other defects of the same atoms, such as swaps, weren't searched in full. Charge transition levels are thermodynamic, between the lowest shapes and spins found at each charge, and include the weakly screened energy of charging a sheet in vacuum. Of the band gaps, only the screened hybrid's and G₀W₀'s have that energy too, so a level just beyond another method's edge (a negative depth) can be inside a free sheet's gap. The screened hybrid's depths can be a few tenths of an eV too large, as its gap is mostly wider than G₀W₀'s and lacks spin–orbit coupling. A substrate or a dielectric would narrow the gap, and make donors and acceptors shallower. A carrier spreads over the cell if its mean weight on the outer half of the atoms is over 60% of that on all. A charge that is only such a carrier isn't counted, and a method that doesn't hold a charge has no value for its levels. A defect that is positive at mid-gap acts as a donor, and one that is negative as an acceptor, while a neutral one may still be a deep trap. There two charges are given where a level lies within 0.1 eV, and a neutral defect's spread carrier counts as given up. The screening length is 2π times the in-plane polarisability. One-electron levels are Kohn–Sham eigenvalues above that method's valence band, aligned by the far atoms with no charge correction. They're among the ten bands on either side of the last filled one, less those that spread over the cell. Without spin or spin–orbit coupling each holds two electrons. HSE06's solid reservoirs have r²SCAN+rVV10's cells, which are scaled to its own minimum unless they hold layers, chains or molecules. In a limit that is rich in one of the host's elements, the monolayer sets the other's, and no further compound is considered. A method in which the monolayer is unstable against its elements has no such limits. Heights count from the bent sheet, and nearest atoms are in Å from the defect's middle, with z along the normal. Moments are Hirshfeld's. A small v is a vacancy.", "notes": ["In HSE06 neutral Hf_ad is metastable, since the same atoms are lower as another defect, which is described at the end. No barrier between them was calculated, and no other neutral value is of that form.", "Hf_ad(0) has another spin within 0.05 eV in HSE06, so its spin is undecided.", "Hf_ad(-2) fits the model of its charge poorly, so its correction is less sure.", "At the charge 0 the atoms ended as another defect than HSE06's, or didn't settle, in r²SCAN+rVV10, rev-vdW-DF2, r²SCAN+rVV10 with spin–orbit coupling and r²SCAN+rVV10 in the large cell, so those values are left out."], "host_values": {"lattice_constants_Å": {"HSE06": [3.598], "r²SCAN+rVV10": [3.577], "rev-vdW-DF2": [3.61]}, "bonds_in_HSE06_Å": {"Ga–S": [2.33], "Ga–Ga": [2.46]}, "band_gap_eV": {"HSE06": 3.24, "screened hybrid": 4.29, "r²SCAN+rVV10": 2.81, "rev-vdW-DF2": 2.43, "r²SCAN+rVV10 with spin–orbit coupling": 2.8, "G₀W₀ from r²SCAN, on HSE06's structure": 4.25}, "valence_band_from_the_vacuum_eV": {"HSE06": -6.78, "screened hybrid": -7.34, "r²SCAN+rVV10": -6.49, "rev-vdW-DF2": -6.45, "r²SCAN+rVV10 with spin–orbit coupling": -6.49}, "static_screening_length_in_r²SCAN+rVV10_Å": 32.8, "carriers_trapped_by_the_perfect_sheet": {"about": "In the same cells and methods, the sheet with no defect was searched for a pair of holes or of electrons that traps itself, from joined atoms and broken bonds, and in HSE06 for a single carrier, from a few distortions. A positive depth means that they are lower trapped than in the band, and a negative one that the state is metastable. No barrier to trapping was calculated, and none of this was checked against a measurement.", "states": [{"carriers": "two electrons", "structure_in_HSE06": "Of the host's atoms, these have drawn together: Ga–Ga from 4.36 to 2.71 Å. Of the host's atoms, these have drawn apart: Ga–S from 2.33 to 3.26 Å and Ga–S from 2.33 to 3.27 Å.", "transition": "(0/-2)", "below_the_conduction_band_eV": {"HSE06": -0.64, "screened hybrid": -0.13, "r²SCAN+rVV10": -0.77}}, {"carriers": "a hole", "structure_in_HSE06": "No bond is made or broken. The largest moment is 0.12 μB, on Ga.", "transition": "(+1/0)", "above_the_valence_band_eV": {"HSE06": -0.27, "screened hybrid": 0.25}}, {"carriers": "two holes", "structure_in_HSE06": "Of the host's atoms, these have drawn apart: Ga–Ga from 2.46 to 4.32 Å.", "transition": "(+2/0)", "above_the_valence_band_eV": {"HSE06": -0.43, "screened hybrid": 0.01, "r²SCAN+rVV10": -0.83}}]}, "formation_energy_eV_per_formula_unit": {"HSE06": -1.55, "r²SCAN+rVV10": -1.46, "rev-vdW-DF2": -1.28}}, "formation_energy_when_neutral_eV": {"caution": "Some of these results are doubtful; see the notes after them.", "from hcp Hf": {"HSE06": 3.12}, "notes_on_the_results": {"caution": ["At the charge 0 the same atoms were 1.8 eV lower as another defect, in HSE06, which isn't counted."]}}, "energy_released_as_the_free_neutral_atom_joins_the_sheet_eV": {"HSE06": 2.99}, "charge_with_the_Fermi_level_at_mid_gap": {"HSE06": "0", "screened hybrid": "0"}, "charges_stable_within_the_gap": {"HSE06": [2, 1, 0, -1, -2], "screened hybrid": [2, 1, 0, -1, -2]}, "charge_transition_levels": [{"transition": "(+2/+1)", "from_the_vacuum_eV": {"HSE06": -6.31, "screened hybrid": -6.4, "r²SCAN+rVV10": -6.36, "rev-vdW-DF2": -6.35, "r²SCAN+rVV10 with spin–orbit coupling": -6.36, "r²SCAN+rVV10 in the large cell": -6.36}, "above_the_valence_band_eV": {"HSE06": 0.47, "screened hybrid": 0.94, "r²SCAN+rVV10": 0.13, "rev-vdW-DF2": 0.1, "r²SCAN+rVV10 with spin–orbit coupling": 0.13, "r²SCAN+rVV10 in the large cell": 0.13}, "below_the_conduction_band_eV": {"HSE06": 2.77, "screened hybrid": 3.36, "r²SCAN+rVV10": 2.67, "rev-vdW-DF2": 2.33, "r²SCAN+rVV10 with spin–orbit coupling": 2.67, "r²SCAN+rVV10 in the large cell": 2.68}}, {"transition": "(+1/0)", "caution": "Some of these results are doubtful; see the notes after them.", "from_the_vacuum_eV": {"HSE06": -5.26, "screened hybrid": -5.31}, "above_the_valence_band_eV": {"HSE06": 1.52, "screened hybrid": 2.03}, "below_the_conduction_band_eV": {"HSE06": 1.72, "screened hybrid": 2.26}, "notes_on_the_results": {"caution": ["At the charge 0 the same atoms were 1.8 eV lower as another defect, in HSE06, which isn't counted."]}}, {"transition": "(0/-1)", "caution": "Some of these results are doubtful; see the notes after them.", "from_the_vacuum_eV": {"HSE06": -4.36, "screened hybrid": -4.38}, "above_the_valence_band_eV": {"HSE06": 2.41, "screened hybrid": 2.96}, "below_the_conduction_band_eV": {"HSE06": 0.82, "screened hybrid": 1.34}, "notes_on_the_results": {"caution": ["At the charge 0 the same atoms were 1.8 eV lower as another defect, in HSE06, which isn't counted. At the charge -1 the same atoms were 0.5 eV lower as another defect, in r²SCAN+rVV10's rough search, which isn't counted."]}}, {"transition": "(-1/-2)", "caution": "Some of these results are doubtful; see the notes after them.", "from_the_vacuum_eV": {"HSE06": -3.73, "screened hybrid": -3.76, "r²SCAN+rVV10": -3.77, "rev-vdW-DF2": -3.92, "r²SCAN+rVV10 with spin–orbit coupling": -3.77, "r²SCAN+rVV10 in the large cell": -3.8}, "above_the_valence_band_eV": {"HSE06": 3.05, "screened hybrid": 3.57, "r²SCAN+rVV10": 2.72, "rev-vdW-DF2": 2.53, "r²SCAN+rVV10 with spin–orbit coupling": 2.72, "r²SCAN+rVV10 in the large cell": 2.69}, "below_the_conduction_band_eV": {"HSE06": 0.19, "screened hybrid": 0.72, "r²SCAN+rVV10": 0.08, "rev-vdW-DF2": -0.1, "r²SCAN+rVV10 with spin–orbit coupling": 0.08, "r²SCAN+rVV10 in the large cell": 0.11}, "notes_on_the_results": {"caution": ["At the charge -1 the same atoms were 0.5 eV lower as another defect, in r²SCAN+rVV10's rough search, which isn't counted."]}}], "agreement_of_the_methods": "HSE06 and screened hybrid agree on its charge at mid-gap. From the vacuum, the 4 functionals' (+2/+1) levels span 0.09 eV, or 3% of HSE06's gap. From the vacuum, the 2 functionals' (+1/0) levels span 0.05 eV, or 2% of HSE06's gap. From the vacuum, the 2 functionals' (0/-1) levels span 0.02 eV, or 1% of HSE06's gap. From the vacuum, the 4 functionals' (-1/-2) levels span 0.19 eV, or 6% of HSE06's gap.", "states": [{"charge": 2, "method": "HSE06", "net_spin_μB": 0, "structure": "One Hf lies 0.91 Å beyond the sheet's outer plane of atoms, in line with a site of Ga along the normal, with 3 S at 2.40 Å and 1 Ga at 2.54 Å. Of the host's atoms, these have drawn apart: Ga–S from 2.33 to 3.03 Å, Ga–S from 2.33 to 3.10 Å and Ga–S from 2.33 to 3.11 Å.", "Bader_charges_e": ["Hf +1.85"], "one_electron_levels_in_the_gap_eV": {"HSE06": ["2.10: empty, 47% on Ga, 34% on S, 20% on Hf", "2.14: empty, 48% on Ga, 33% on S, 19% on Hf", "2.64: empty, 49% on Ga, 29% on S, 22% on Hf", "2.68: empty, 48% on Ga, 28% on S, 25% on Hf", "2.78: empty, 34% on Hf, 34% on S, 32% on Ga", "2.82: empty, 35% on S, 33% on Hf, 32% on Ga", "2.96: empty, 47% on Ga, 34% on S, 19% on Hf", "3.18 (×2): empty, 52% on Ga, 38% on S, 10% on Hf"], "r²SCAN+rVV10 with spin–orbit coupling": ["1.58 (×2): empty", "1.65 (×2): empty", "2.10 (×2): empty", "2.17 (×2): empty", "2.22 (×2): empty", "2.36 (×2): empty", "2.54 (×2): empty", "2.71 (×2): empty", "2.79 (×2): empty"]}, "charge_correction_eV": 3.33, "nearest_atoms": ["Hf 0.00 0.00 3.12", "S 2.04 -1.14 2.60", "S -2.04 -1.15 2.61", "S 0.00 2.33 2.53", "Ga 0.00 0.01 0.58"]}, {"charge": 1, "method": "HSE06", "net_spin_μB": 1, "structure": "One Ga lies 0.78 Å inwards and 0.67 Å sideways from a site of Ga, with 1 Ga at 2.37 Å and 1 Hf at 2.55 Å. From it, that site's other neighbours are 3 S at 3.18 (×2) and 3.68 Å. One Hf lies 1.71 Å outwards and 0.10 Å sideways from a site of Ga, with 3 S at 2.43 Å and 1 Ga at 2.55 Å.", "largest_moments_μB": ["Ga 0.29", "Hf 0.23", "S 0.05"], "Bader_charges_e": ["Ga -0.04", "Hf +1.78"], "one_electron_levels_in_the_gap_eV": {"HSE06": ["0.11: up, filled, 42% on Ga, 32% on S, 26% on Hf", "1.20: up, filled, 53% on Ga, 30% on S, 18% on Hf", "2.44: up, empty, 46% on Ga, 32% on S, 22% on Hf", "2.86 (×2): up, empty, 36% on Ga, 34% on Hf, 31% on S", "3.04: up, empty, 42% on Ga, 37% on S, 21% on Hf", "3.10: up, empty, 50% on Ga, 35% on S, 16% on Hf", "3.14: up, empty, 55% on Ga, 37% on S, 7% on Hf", "0.27: down, filled, 43% on Ga, 32% on S, 25% on Hf", "2.18: down, empty, 55% on Ga, 28% on S, 18% on Hf", "2.57: down, empty, 47% on Ga, 33% on S, 21% on Hf", "2.90: down, empty, 34% on S, 33% on Ga, 33% on Hf", "3.00: down, empty, 39% on Ga, 35% on S, 26% on Hf", "3.12 (×2): down, empty, 54% on Ga, 36% on S, 10% on Hf", "3.22: down, empty, 48% on Ga, 37% on S, 15% on Hf"], "r²SCAN+rVV10 with spin–orbit coupling": ["0.10: filled", "0.26: filled", "1.01: filled", "1.70: empty", "1.95: empty", "2.05: empty", "2.29: empty", "2.34: empty", "2.40: empty", "2.48: empty", "2.58: empty", "2.62 (×2): empty", "2.67: empty", "2.73: empty"]}, "charge_correction_eV": 0.86, "nearest_atoms": ["Ga 0.00 -0.28 0.42", "Hf 0.00 0.28 2.91", "Ga 0.00 0.35 -1.86", "S 0.00 2.69 2.59", "S 2.17 -0.79 2.69", "S -2.17 -0.79 2.69", "Ga -1.82 -2.69 1.28", "Ga 1.82 -2.69 1.28", "Ga 1.81 -2.63 -1.23", "Ga -1.81 -2.63 -1.23", "Ga -1.80 3.50 1.25", "Ga 1.80 3.50 1.25", "S 1.94 -0.71 -2.59", "S -1.94 -0.71 -2.59"]}, {"charge": 0, "method": "HSE06", "net_spin_μB": 0, "structure": "One Ga lies 0.77 Å inwards and 0.66 Å sideways from a site of Ga, with 2 Ga at 2.34 and 2.64 Å and 1 Hf at 2.49 Å. From it, that site's other neighbours are 3 S at 2.88, 3.45 and 3.80 Å. One Hf lies 1.65 Å outwards and 0.20 Å sideways from a site of Ga, with 3 S at 2.42 and 2.46 (×2) Å and 2 Ga at 2.49 and 3.37 Å.", "Bader_charges_e": ["Ga -0.20", "Hf +1.70"], "one_electron_levels_in_the_gap_eV": {"HSE06": ["0.41: filled, 43% on Ga, 34% on S, 23% on Hf", "1.44: filled, 51% on Ga, 30% on S, 19% on Hf", "2.80: empty, 46% on Ga, 34% on S, 21% on Hf", "3.00: empty, 37% on Ga, 34% on S, 29% on Hf", "3.12: empty, 47% on Ga, 34% on S, 20% on Hf"]}, "nearest_atoms": ["Ga -0.22 0.18 0.44", "Hf 0.22 -0.18 2.86", "Ga 0.34 0.04 -1.83", "S -1.79 -1.53 3.00", "S 0.43 2.22 2.37", "S 2.43 -1.26 2.75", "Ga -2.73 -0.01 1.25", "Ga -1.42 3.11 1.20", "Ga -3.19 -0.16 -1.21", "Ga -1.35 3.02 -1.29", "S -1.52 -1.19 -2.55", "Ga 3.93 -0.10 1.30", "Ga 2.18 -3.14 1.32", "Ga -1.45 -3.18 1.34"], "next_states_found": [{"higher_by_eV": {"HSE06": 0.0}, "net_spin_μB": 0, "structure": "One Ga lies 0.84 Å inwards and 0.85 Å sideways from a site of Ga, with 1 Ga at 2.35 Å and 1 Hf at 2.53 Å. From it, that site's other neighbours are 3 S at 3.23 (×2) and 3.96 Å. One Hf lies 1.57 Å outwards and 0.08 Å sideways from a site of Ga, with 3 S at 2.45 Å and 1 Ga at 2.53 Å."}, {"higher_by_eV": {"HSE06": 0.03}, "net_spin_μB": 2, "structure": "One Hf lies 0.54 Å beyond the sheet's outer plane of atoms, in line with a site of Ga along the normal, with 1 Ga at 2.46 Å and 3 S at 2.47 Å. Of the host's atoms, these have drawn apart: Ga–S from 2.33 to 3.52 Å and Ga–S from 2.33 to 3.53 Å (×2)."}]}, {"charge": -1, "method": "HSE06", "net_spin_μB": 1, "structure": "One Ga lies 0.17 Å inwards and 1.13 Å sideways from a site of Ga, with 2 S at 2.39 and 2.41 Å, 2 Ga at 2.47 and 2.69 Å and 1 Hf at 2.96 Å. From it, that site's other neighbours are 1 S at 3.46 Å. One Hf lies 0.49 Å beyond the sheet's outer plane of atoms, in line with a site of Ga along the normal, with 2 Ga at 2.45 and 2.96 Å and 3 S at 2.46, 2.48 and 2.50 Å. Of the host's atoms, these have drawn apart: Ga–S from 2.33 to 3.46 Å, Ga–S from 2.33 to 3.57 Å and Ga–S from 2.33 to 3.75 Å. The sheet bends by 0.1 Å across the cell.", "largest_moments_μB": ["Ga 0.27", "Hf 0.27", "S 0.06"], "Bader_charges_e": ["Ga +0.50", "Hf +1.71"], "one_electron_levels_in_the_gap_eV": {"HSE06": ["0.07: up, filled, 64% on S, 36% on Ga", "0.21: up, filled, 62% on S, 37% on Ga", "0.40: up, filled, 46% on Ga, 37% on S, 17% on Hf", "1.10: up, filled, 52% on Ga, 32% on S, 15% on Hf", "1.56: up, filled, 51% on Ga, 27% on S, 22% on Hf", "3.17: up, empty, 52% on Ga, 37% on S, 11% on Hf", "3.21: up, empty, 49% on Ga, 35% on S, 16% on Hf", "0.08: down, filled, 64% on S, 36% on Ga", "0.22: down, filled, 63% on S, 36% on Ga", "0.51: down, filled, 47% on Ga, 36% on S, 17% on Hf", "1.20: down, filled, 53% on Ga, 31% on S, 16% on Hf", "2.60: down, empty, 56% on Ga, 27% on S, 16% on Hf"], "r²SCAN+rVV10 with spin–orbit coupling": ["0.07 (×2): filled", "0.22 (×2): filled", "0.41: filled", "0.49: filled", "1.02: filled", "1.10: filled", "1.41: filled", "2.13: empty", "2.69 (×2): empty", "2.73: empty"]}, "charge_correction_eV": 0.72, "nearest_atoms": ["Ga -0.44 0.12 1.01", "Hf 2.00 -0.04 2.68", "S -1.43 1.96 2.19", "S -3.38 -1.13 2.34", "S -0.06 -1.37 2.86", "Ga 2.13 0.17 0.24", "Ga -1.43 -0.17 -1.24", "S 4.13 -1.32 2.79", "S 2.04 2.45 2.84", "Ga 0.37 3.10 1.30", "Ga 0.20 -3.11 1.29", "Ga -3.31 2.97 1.24", "Ga -5.11 -0.15 1.32", "Ga -3.40 -3.12 1.33"]}, {"charge": -2, "method": "HSE06", "net_spin_μB": 0, "structure": "One Ga lies 0.14 Å inwards and 1.05 Å sideways from a site of Ga, with 2 S at 2.38 Å, 2 Ga at 2.48 and 2.69 Å and 1 Hf at 3.04 Å. From it, that site's other neighbours are 1 S at 3.34 Å. One Ga lies 0.14 Å inwards and 1.05 Å sideways from a site of Ga, with 2 S at 2.38 Å, 2 Ga at 2.48 and 2.70 Å and 1 Hf at 3.04 Å. From it, that site's other neighbours are 1 S at 3.34 Å. One Ga lies 0.14 Å inwards and 1.05 Å sideways from a site of Ga, with 2 S at 2.38 Å, 2 Ga at 2.48 and 2.69 Å and 1 Hf at 3.04 Å. From it, that site's other neighbours are 1 S at 3.34 Å. One Hf lies 0.49 Å beyond the sheet's outer plane of atoms, in line with a site of Ga along the normal, with 4 Ga at 2.46 and 3.04 (×3) Å and 3 S at 2.48 Å. Of the host's atoms, these have drawn apart: Ga–S from 2.33 to 3.65 Å (×3). The sheet bends by 0.2 Å across the cell.", "Bader_charges_e": ["Ga +0.60", "Ga +0.59", "Ga +0.59", "Hf +1.78"], "one_electron_levels_in_the_gap_eV": {"HSE06": ["0.12: filled, 65% on S, 35% on Ga", "0.26: filled, 47% on Ga, 36% on S, 16% on Hf", "0.86 (×2): filled, 51% on Ga, 39% on S, 10% on Hf", "3.02: empty, 50% on Ga, 34% on S, 16% on Hf"], "r²SCAN+rVV10 with spin–orbit coupling": ["0.15 (×2): filled", "0.25 (×2): filled", "0.77 (×2): filled", "0.80 (×2): filled", "2.59 (×2): empty", "2.76 (×4): empty"]}, "charge_correction_eV": 2.95, "nearest_atoms": ["Ga 1.14 -2.30 1.01", "Ga 1.42 2.13 1.01", "Ga -2.56 0.16 1.01", "Hf 0.00 0.00 2.64", "S -3.47 2.04 2.15", "S 3.50 1.99 2.15", "S -0.03 -4.02 2.15", "S 3.60 -4.17 2.28", "S 1.81 5.20 2.29", "S -5.41 -1.03 2.29", "S 2.15 -1.20 2.87", "S -2.12 -1.27 2.87", "S -0.04 2.47 2.87", "Ga 0.00 0.00 0.18", "Ga 1.80 -2.96 -1.28", "Ga 1.67 3.04 -1.29", "Ga -3.46 -0.08 -1.28", "Ga 3.60 -0.16 1.30", "Ga -1.94 -3.03 1.30", "Ga -1.66 3.20 1.30", "Ga 0.03 -6.17 1.22", "Ga -5.36 3.06 1.22", "Ga 5.33 3.11 1.22", "Ga -7.15 -0.05 1.29", "Ga 3.53 6.22 1.29", "Ga 3.62 -6.17 1.29", "Ga -5.47 -3.04 1.30", "Ga 0.10 6.26 1.30", "Ga 5.37 -3.21 1.30"], "next_states_found": [{"higher_by_eV": {"HSE06": 0.07}, "net_spin_μB": 0, "structure": "One Ga lies 0.18 Å inwards and 1.11 Å sideways from a site of Ga, with 2 S at 2.38 and 2.42 Å, 2 Ga at 2.47 and 2.68 Å and 1 Hf at 2.99 Å. From it, that site's other neighbours are 1 S at 3.48 Å. One Ga lies 0.17 Å inwards and 1.19 Å sideways from a site of Ga, with 2 S at 2.40 and 2.44 Å, 2 Ga at 2.48 and 2.69 Å and 1 Hf at 2.93 Å. From it, that site's other neighbours are 1 S at 3.51 Å. One Hf lies 0.46 Å beyond the sheet's outer plane of atoms, in line with a site of Ga along the normal, with 3 Ga at 2.44, 2.93 and 2.99 Å and 3 S at 2.46 and 2.50 (×2) Å. Those two sites are 6.23 Å apart, in one plane of atoms. Of the host's atoms, these have drawn apart: Ga–S from 2.33 to 3.50 Å, Ga–S from 2.33 to 3.65 Å and Ga–S from 2.33 to 3.77 Å. The sheet bends by 0.2 Å across the cell."}]}], "lowest_neutral_shapes_of_the_search": [{"method": "r²SCAN+rVV10, roughly, in the small cell", "above_the_lowest_eV": 0.0, "net_spin_μB": 0, "structure": "One S lies 0.84 Å outwards and 0.57 Å sideways from a site of S, with 2 Ga at 2.37 and 2.54 Å and 1 Hf at 2.41 Å. From it, that site's other neighbours are 1 Ga at 3.47 Å. One Hf lies 0.68 Å beyond the sheet's outer plane of atoms, in line with a site of Ga along the normal, with 3 S at 2.41 and 2.45 (×2) Å and 2 Ga at 2.47 and 3.33 Å. Of the host's atoms, these have drawn together: Ga–Ga from 3.58 to 2.60 Å. Of the host's atoms, these have drawn apart: Ga–S from 2.33 to 2.79 Å and Ga–S from 2.33 to 3.75 Å. The sheet bends by 0.1 Å across the cell."}, {"method": "r²SCAN+rVV10, roughly, in the small cell", "above_the_lowest_eV": 0.04, "net_spin_μB": 0, "structure": "One Ga lies 0.82 Å inwards and 0.86 Å sideways from a site of Ga, with 2 Ga at 2.32 and 2.74 Å and 1 Hf at 2.52 Å. From it, that site's other neighbours are 3 S at 3.17, 3.28 and 3.92 Å. One Hf lies 1.58 Å outwards and 0.10 Å sideways from a site of Ga, with 3 S at 2.43 (×2) and 2.45 Å and 1 Ga at 2.52 Å."}, {"method": "r²SCAN+rVV10, roughly, in the small cell", "above_the_lowest_eV": 0.07, "net_spin_μB": 2, "structure": "One Hf lies 0.53 Å beyond the sheet's outer plane of atoms, in line with a site of Ga along the normal, with 1 Ga at 2.44 Å and 3 S at 2.46 Å. Of the host's atoms, these have drawn apart: Ga–S from 2.33 to 3.50 Å, Ga–S from 2.33 to 3.51 Å and Ga–S from 2.33 to 3.52 Å."}, {"method": "r²SCAN+rVV10, roughly, in the small cell", "above_the_lowest_eV": 1.96, "net_spin_μB": 4, "structure": "One Hf lies 1.55 Å beyond the sheet's outer plane of atoms, in line with a site of Ga along the normal, with 3 S at 2.58 Å and 1 Ga at 2.73 Å."}], "the_same_neutral_atoms_as_another_defect": {"lower_by_eV": {"HSE06": 1.76}, "method": "HSE06", "net_spin_μB": 0, "structure": "One Ga lies 0.46 Å from the sheet's middle plane, in a hollow, with 4 Ga at 2.41, 2.49, 2.57 and 2.60 Å and 1 Hf at 2.62 Å. One S lies 1.98 Å outwards and 0.46 Å sideways from a site of S, with 1 Ga at 2.30 Å and 1 Hf at 2.34 Å. From it, that site's other neighbours are 1 Ga at 4.07 Å. One Ga lies 1.33 Å outwards and 0.28 Å sideways from a site of Ga, with 3 S at 2.30 (×2) and 2.33 Å, 1 Ga at 2.49 Å and 1 Hf at 2.89 Å. From it, that site's other neighbours are 1 Ga at 4.20 Å. One Hf lies 1.17 Å outwards and 0.63 Å sideways from a site of Ga, with 3 S at 2.34, 2.49 and 2.51 Å and 3 Ga at 2.62, 2.89 and 3.22 Å. From it, that site's other neighbours are 1 Ga at 3.64 Å. The sheet bends by 0.3 Å across the cell."}, "run_times": ["r²SCAN+rVV10 single point in our DFT code (48 atoms): 14 s on 4 vCPUs (AMD EPYC).", "r²SCAN+rVV10 rough relaxations of the search, up to eight in turn, in our DFT code, 19 runs (49 atoms): 110 to 5,418 s each on 4 vCPUs (AMD EPYC 9755).", "relaxations with a learned potential, and not DFT (49 atoms): 3 s on one shared H100.", "r²SCAN+rVV10 single point in our DFT code, 7 runs (144 to 145 atoms): 38 to 229 s each on 16 vCPUs (AMD EPYC, AMD EPYC 9755).", "r²SCAN+rVV10 relaxation in our DFT code, 12 runs (145 atoms): 134 to 687 s each on 16 vCPUs (AMD EPYC 9755, Intel Xeon 6975P-C, Intel Xeon Platinum 8488C).", "HSE06 single point in our DFT code (144 atoms): 14 s on one H200.", "HSE06 relaxation in our DFT code, 20 runs (145 atoms): 14 to 31 s each on one H100.", "r²SCAN+rVV10 search for a lower electronic state in our DFT code, 7 runs (145 atoms): 355 to 489 s each on 16 vCPUs (AMD EPYC 9755, Intel Xeon 6975P-C).", "HSE06 search for a lower electronic state in our DFT code, 8 runs (145 atoms): 42 to 58 s each on one H100.", "screened hybrid single point in our DFT code (144 atoms): 35 s on one H200.", "screened hybrid single point with a search for a lower electronic state in our DFT code, 5 runs (145 atoms): 46 to 118 s each on one H100.", "rev-vdW-DF2 single point in our DFT code (144 atoms): 43 s on 16 vCPUs (AMD EPYC).", "rev-vdW-DF2 relaxation with a search for a lower electronic state in our DFT code, 5 runs (145 atoms): 155 to 393 s each on 16 vCPUs (AMD EPYC 9755, Intel Xeon 6975P-C).", "r²SCAN+rVV10 spin–orbit single point in our DFT code (144 atoms): 12 s on one H200.", "r²SCAN+rVV10 spin–orbit single point with a search for a lower electronic state in our DFT code, 5 runs (145 atoms): 20 to 43 s each on one H100.", "r²SCAN+rVV10 single point in our DFT code (256 atoms): 74 s on 32 vCPUs (AMD EPYC).", "r²SCAN+rVV10 relaxation in our DFT code, 5 runs (257 atoms): 15 to 33 s each on one H100."]}